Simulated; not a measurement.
{"formula": "IBrCl2", "space_group": "P-1", "property": "band gap", "method": {"name": "HSE06, without phonons or spin–orbit coupling, but for the values that name the coupling", "program": "dft", "known_error": ""}, "notes": ["HSE06's band edges were sought on its k-mesh, at points where the ground state's bands lie at or near their edges, and where its own levels pointed to a narrower gap. So a place that symmetry doesn't fix is usually taken from those bands, and is only rough.", "The change that spin–orbit coupling makes to the gap is from HSE06 made self-consistent with it.", "Coordinates of k are in the reciprocal axes of the conventional cell."], "values": {"band_gap_eV": 2.39, "gap_type": "indirect", "valence_top_at": "zone-boundary point k = (0.5, 0, 0.5)", "conduction_bottom_at": "near k = (0.2, 0.34, −0.21)", "least_direct_gap_eV": 2.45, "least_direct_gap_at": "zone-boundary point k = (0.5, 0, 0.5)", "band_gap_with_spin_orbit_eV": 2.37, "least_direct_gap_with_spin_orbit_eV": 2.42}, "structure": {"cell": {"a": 5.419, "b": 5.735, "c": 8.548, "alpha": 73.89, "beta": 78.53, "gamma": 82.03}, "sites": [["I", "2i", 0.1888, 0.5072, 0.1794], ["Br", "2i", 0.238, 0.2317, 0.4597], ["Cl", "2i", 0.1236, 0.789, 0.8606], ["Cl", "2i", 0.4714, 0.7876, 0.1909]], "relaxed_in": "r²SCAN+rVV10", "starting_structure": "a calculated one, made by putting other elements into a structure from the Materials Project or the Crystallography Open Database and relaxing it with the learned potential PET-OMat"}, "ground_state": {"method": "r²SCAN+rVV10", "program": "dft", "energy_above_hull_meV_per_atom": 1, "band_gap_eV": 1.59, "band_gap_with_spin_orbit_eV": 1.57, "magnetic_order": "none"}, "run_times": {"this_property": ["HSE06 single point with band energies, 2 runs (8 atoms): 12 s (18 k-points, bands at 2 k-points) and 44 s (48 k-points, bands at 5 k-points) on 16 vCPUs (Intel Xeon).", "HSE06+SOC single point with band energies (8 atoms, 18 k-points, bands at 2 k-points): 61 s on 16 vCPUs (Intel Xeon).", "Together these used 31 vCPU-minutes."]}}